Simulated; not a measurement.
{"material": "amorphous SiO₂/largely crystalline HfO₂ with an oxide layer of 50% Be and 50% La, at 3.6×10¹⁴ cations/cm²", "family": "thinner and thicker dipole layers between amorphous silica and largely crystalline hafnia", "design": {"dopant": "La", "codopant": "Be", "share": 50, "cations": 4}, "added_cations_1e14_per_cm2": {"Be": 1.81, "La": 1.81}, "method": "Learned potentials made this structure. NEP89 quenched the two films, and PET-MAD relaxed them, and then, with every mass set to 25 u, melted the middle of the stack at 5000 K, held it at 3200 K for 4.5 ps, cooled it to 1400 K in 9 ps and then to 100 K, and relaxed it. r²SCAN at 500 eV (PAW, Γ point, dipole correction) then relaxed it for up to 12 steps, towards 0.12 eV/Å. Atoms tagged 0 stayed where the potentials put them, and those tagged 2 moved as one body. The undoped stacks' and crystalline oxides' values were calculated beforehand in the DFT code, with the same PAW files. A threshold shift is the vacuum step of a blank, which is the same stack with a layer of HfO₂, less this stack's. The blank's layer has as many cations as this one. What HSE06 adds to the blank is taken from a blank with eight. No cell was tested for whether bonds still join the silica to the hafnia.", "check_against_measurements": "At this dose the method failed its check. With La, Al and Y, mean shifts from the blank were 0.165 V off, where predicting no shift gives 0.166, though the three came out in the measured order. From the stack with no layer, which wasn't the check's zero, they were 0.05 V off. The measured values were interpolated or scaled from other doses, and the other elements and quantities are unchecked at this one. No measured shift was compared for Be. Measured with La alone, in other stacks: −55 mV for each 10¹⁴/cm² (Suarez-Segovia et al., IEEE Electron Device Letters), and −0.35 V from a cap of unknown dose (Sato et al., VLSI Symposium 2008).", "limits": "There is no silicon channel, gate metal or fixed charge, and the layer was put at the interface by hand. The potentials have no explicit long-range electrostatics. PET-MAD's energies favour large dipoles more than r²SCAN's do, so it probably exaggerates differences between layers. The slab's free faces can set its gap. The melt's height is fixed by an assumed volume for each oxide, which the added thickness mostly repeats.", "note": "This is one small glass. Its step scatters from glass to glass by 0.6 to 1.2 V, depending on the layer, so only the mean of many is a prediction. A state's shares are as the DFT code divides it among the atoms, and another division would give other shares.", "zero_of_the_shifts": "The blank only adds HfO₂ to HfO₂, which should shift nothing, yet its vacuum step lies 0.21 ± 0.05 V from that of the stack with no layer, for an unknown cause. So the zero of these shifts is unsure by about that much, and those from the blank were mostly more negative than the measured ones.", "threshold_shift_of_all_cells_V": {"mean": -0.301, "standard_error": 0.077, "cells": 127, "mean_from_the_stack_with_no_layer": -0.089}, "r2SCAN": {"vacuum_step_hafnia_less_silica_eV": -1.192, "slab_gap_eV": 4.177, "highest_filled_state_shares": {"Si": 0.0, "O": 0.95, "Hf": 0.04, "La": 0.0, "Be": 0.0}, "lowest_empty_state_shares": {"Si": 0.0, "O": 0.42, "Hf": 0.46, "La": 0.12, "Be": 0.0}, "threshold_shift_V": -0.615, "largest_force_left_eV_per_angstrom": 0.064, "dopants": {"Be": {"effective_coordination_number": 2.83, "oxygen_bond_angstrom": 1.557, "share_of_its_oxygens_on_Si": 0.17, "share_of_its_oxygens_on_Hf": 0.83}, "La": {"effective_coordination_number": 5.86, "oxygen_bond_angstrom": 2.471, "share_of_its_oxygens_on_Si": 0.2, "share_of_its_oxygens_on_Hf": 0.9}}, "Si_O_Si_bridges": 44, "oxygens_on_one_Si": 8, "O_O_bonds": 0}, "structure_from_the_learned_potentials": {"cell_angstrom": [10.5, 10.5, 27.0], "elements": "Si O O Si O O Si O O O O O O O O O O O Si Si O Si O O O O Si Si O O Si O O Si Si O Si O Si Si O O O O Si Si O O O O O O O Si Si O O O Si Si Si O O Si O O O Si O O O Si O Hf Hf O Hf O O O Hf O O Hf O O O O O O Hf Hf Hf O O O O Hf O Hf Hf O O Hf Hf O O Hf O Hf Hf O Hf O Hf O Hf O O O O O Hf O O Hf O O O Hf O O O O O O O O O O O Hf O Hf O La O Be O O O La Be", "tags": "110110010111001001101111011001000100010100000111100100100011011010001010111222122112212221121211222211121221122221121111221122121121211221221112111111111", "positions_angstrom": [[3.981, 9.856, 11.26], [3.541, 6.797, 9.493], [6.627, 9.704, 5.192], [9.2, 1.812, 11.521], [7.879, 6.066, 12.111], [6.718, 4.893, 7.386], [4.509, 2.993, 8.099], [5.893, 2.892, 8.912], [7.6, 8.615, 7.484], [0.048, 0.942, 12.004], [5.352, 6.005, 11.252], [6.683, 9.508, 9.947], [5.556, 5.339, 5.049], [1.045, 4.351, 5.71], [3.962, 9.811, 9.654], [8.348, 3.036, 8.049], [1.243, 9.675, 5.323], [7.387, 4.598, 10.046], [1.064, 6.07, 11.139], [0.204, 8.68, 6.1], [4.066, 8.292, 11.695], [6.854, 10.213, 11.411], [2.636, 0.097, 11.795], [0.776, 7.34, 10.111], [4.457, 6.346, 7.169], [0.197, 6.063, 12.515], [3.958, 6.803, 11.05], [7.862, 9.688, 6.269], [9.864, 2.401, 6.013], [0.973, 4.687, 10.263], [4.021, 10.445, 8.209], [7.293, 3.114, 5.601], [2.915, 6.08, 5.076], [0.71, 3.178, 9.681], [3.371, 5.82, 8.231], [4.822, 3.277, 6.52], [7.117, 3.914, 8.63], [7.985, 0.822, 11.111], [1.555, 5.878, 5.965], [6.95, 5.962, 10.817], [3.652, 4.265, 8.649], [3.831, 10.454, 5.088], [1.917, 5.953, 7.547], [3.85, 1.557, 8.298], [6.113, 4.17, 6.048], [1.321, 0.65, 11.01], [7.144, 7.039, 9.617], [0.153, 6.199, 15.876], [5.289, 0.175, 11.78], [1.891, 1.73, 5.942], [5.171, 9.845, 7.227], [1.732, 2.061, 10.308], [8.015, 0.734, 6.758], [0.844, 2.901, 6.446], [6.119, 5.822, 15.464], [9.223, 9.119, 5.591], [2.683, 10.059, 7.373], [0.941, 3.118, 8.06], [0.202, 8.687, 9.33], [7.629, 8.486, 9.117], [2.395, 0.167, 5.887], [2.622, 6.169, 11.783], [7.218, 9.273, 12.668], [8.362, 2.306, 6.579], [0.913, 9.995, 9.959], [4.749, 7.971, 5.17], [0.517, 7.113, 5.708], [4.431, 6.442, 5.554], [9.13, 8.726, 9.664], [0.293, 8.938, 7.707], [9.763, 2.673, 10.245], [5.069, 9.499, 5.628], [10.207, 10.034, 15.564], [6.217, 2.103, 17.833], [7.649, 2.727, 14.408], [3.786, 9.19, 20.132], [4.904, 7.441, 20.42], [6.269, 0.438, 21.893], [2.439, 3.636, 17.653], [3.785, 5.695, 20.132], [4.902, 0.44, 20.418], [8.593, 2.741, 12.651], [2.912, 1.93, 14.872], [7.567, 9.184, 21.521], [3.786, 2.192, 20.13], [0.029, 7.382, 18.188], [9.037, 5.687, 20.132], [6.313, 2.184, 19.934], [8.711, 0.434, 21.943], [3.263, 9.948, 14.446], [8.893, 0.737, 16.613], [2.319, 9.188, 21.525], [0.943, 5.547, 17.693], [3.462, 3.942, 21.944], [1.771, 4.311, 15.102], [2.603, 6.412, 17.093], [8.711, 3.933, 21.942], [4.901, 3.943, 20.418], [8.716, 7.436, 21.949], [7.564, 2.184, 21.519], [7.298, 8.971, 14.624], [8.892, 7.597, 14.567], [5.745, 9.883, 15.796], [2.316, 2.19, 21.52], [3.472, 3.592, 15.983], [1.02, 3.941, 21.894], [9.038, 9.184, 20.131], [4.684, 0.864, 14.744], [9.578, 4.013, 14.565], [10.155, 7.436, 20.424], [10.151, 3.936, 20.419], [1.067, 9.179, 19.941], [7.566, 5.685, 21.521], [10.188, 0.655, 18.266], [6.259, 9.323, 17.76], [3.468, 7.443, 21.951], [1.055, 2.131, 17.873], [1.539, 8.537, 15.864], [5.4, 3.955, 18.333], [7.482, 0.494, 18.046], [6.315, 9.182, 19.937], [6.274, 7.436, 21.894], [1.649, 0.222, 15.318], [5.006, 0.354, 18.329], [6.27, 3.939, 21.892], [2.316, 5.691, 21.524], [0.285, 2.071, 15.934], [1.063, 2.184, 19.936], [7.166, 4.875, 14.592], [9.032, 5.748, 13.7], [6.314, 5.686, 19.936], [8.113, 8.964, 16.69], [1.064, 5.684, 19.938], [10.399, 3.858, 18.265], [5.849, 2.171, 13.822], [3.462, 0.442, 21.943], [9.036, 2.183, 20.128], [2.203, 0.476, 17.181], [1.025, 7.435, 21.899], [1.02, 0.44, 21.894], [7.758, 2.542, 16.535], [10.013, 8.092, 16.278], [4.913, 7.881, 18.274], [10.152, 0.435, 20.419], [6.124, 7.331, 14.836], [2.373, 6.58, 14.747], [4.891, 2.134, 16.347], [0.39, 3.497, 15.124], [6.61, 5.896, 17.003], [7.95, 0.632, 14.768], [4.571, 5.184, 15.318], [2.674, 8.688, 17.947], [6.157, 5.306, 18.295]]}, "structure_after_r2SCAN": {"cell_angstrom": [10.5, 10.5, 27.0], "elements": "Si O O Si O O Si O O O O O O O O O O O Si Si O Si O O O O Si Si O O Si O O Si Si O Si O Si Si O O O O Si Si O O O O O O O Si Si O O O Si Si Si O O Si O O O Si O O O Si O Hf Hf O Hf O O O Hf O O Hf O O O O O O Hf Hf Hf O O O O Hf O Hf Hf O O Hf Hf O O Hf O Hf Hf O Hf O Hf O Hf O O O O O Hf O O Hf O O O Hf O O O O O O O O O O O Hf O Hf O La O Be O O O La Be", "tags": "110110010111001001101111011001000100010100000111100100100011011010001010111222122112212221121211222211121221122221121111221122121121211221221112111111111", "positions_angstrom": [[3.977, 9.903, 11.261], [3.612, 6.809, 9.477], [6.627, 9.704, 5.192], [9.227, 1.974, 11.409], [8.033, 6.259, 11.968], [6.718, 4.893, 7.386], [4.509, 2.993, 8.099], [5.888, 2.906, 8.925], [7.6, 8.615, 7.484], [0.0, 1.005, 11.9], [5.423, 6.043, 11.296], [6.736, 9.711, 9.82], [5.556, 5.339, 5.049], [1.045, 4.351, 5.71], [3.96, 9.811, 9.655], [8.348, 3.036, 8.049], [1.243, 9.675, 5.323], [7.409, 4.68, 10.0], [1.178, 6.154, 11.067], [0.204, 8.68, 6.1], [4.122, 8.338, 11.7], [6.863, 10.448, 11.263], [2.582, 0.09, 11.753], [0.882, 7.406, 10.038], [4.457, 6.346, 7.169], [0.338, 6.267, 12.433], [4.056, 6.849, 11.024], [7.862, 9.688, 6.269], [9.864, 2.401, 6.013], [1.084, 4.754, 10.23], [4.021, 10.445, 8.209], [7.293, 3.114, 5.601], [2.915, 6.08, 5.076], [0.795, 3.246, 9.662], [3.371, 5.82, 8.231], [4.822, 3.277, 6.52], [7.117, 3.914, 8.63], [7.902, 1.145, 10.98], [1.555, 5.878, 5.965], [7.0, 6.046, 10.781], [3.652, 4.265, 8.649], [3.831, 10.454, 5.088], [1.917, 5.953, 7.547], [3.85, 1.557, 8.298], [6.113, 4.17, 6.048], [1.299, 0.698, 10.951], [7.02, 7.159, 9.603], [0.38, 6.524, 15.608], [5.276, 0.287, 11.716], [1.891, 1.73, 5.942], [5.171, 9.845, 7.227], [1.784, 2.11, 10.306], [8.015, 0.734, 6.758], [0.844, 2.901, 6.446], [6.293, 6.167, 15.2], [9.223, 9.119, 5.591], [2.683, 10.059, 7.373], [0.941, 3.118, 8.06], [0.203, 8.719, 9.314], [7.624, 8.556, 9.108], [2.395, 0.167, 5.887], [2.718, 6.224, 11.747], [7.365, 9.532, 12.472], [8.362, 2.306, 6.579], [0.873, 10.064, 9.895], [4.749, 7.971, 5.17], [0.517, 7.113, 5.708], [4.431, 6.442, 5.554], [9.134, 8.693, 9.675], [0.293, 8.938, 7.707], [9.827, 2.78, 10.136], [5.069, 9.499, 5.628], [10.43, 10.374, 15.274], [6.465, 2.449, 17.539], [7.786, 3.039, 14.197], [4.103, 9.542, 19.84], [5.22, 7.794, 20.128], [6.585, 0.791, 21.601], [2.742, 3.939, 17.299], [4.101, 6.047, 19.84], [5.218, 0.793, 20.126], [8.79, 3.018, 12.506], [3.161, 2.202, 14.519], [7.884, 9.536, 21.229], [4.103, 2.545, 19.838], [0.298, 7.726, 17.909], [9.353, 6.04, 19.84], [6.629, 2.537, 19.642], [9.028, 0.787, 21.651], [3.538, 10.199, 14.212], [9.168, 1.104, 16.357], [2.635, 9.541, 21.233], [1.2, 5.899, 17.414], [3.779, 4.295, 21.652], [1.977, 4.606, 14.786], [2.85, 6.755, 16.809], [9.028, 4.285, 21.65], [5.218, 4.296, 20.126], [9.033, 7.789, 21.657], [7.88, 2.536, 21.227], [7.54, 9.28, 14.413], [9.122, 7.934, 14.341], [5.984, 10.185, 15.549], [2.632, 2.543, 21.228], [3.701, 3.884, 15.6], [1.336, 4.293, 21.602], [9.354, 9.536, 19.839], [4.94, 1.144, 14.438], [9.752, 4.317, 14.402], [10.472, 7.788, 20.132], [10.468, 4.288, 20.127], [1.383, 9.532, 19.649], [7.883, 6.037, 21.229], [10.477, 1.004, 17.984], [6.545, 9.674, 17.493], [3.784, 7.795, 21.659], [1.356, 2.466, 17.58], [1.761, 8.868, 15.549], [5.698, 4.303, 18.049], [7.752, 0.849, 17.77], [6.631, 9.535, 19.645], [6.591, 7.789, 21.602], [1.897, 0.514, 15.009], [5.275, 0.708, 18.037], [6.586, 4.291, 21.6], [2.632, 6.044, 21.232], [0.546, 2.395, 15.664], [1.379, 2.537, 19.644], [7.314, 5.162, 14.373], [9.18, 6.03, 13.586], [6.63, 6.038, 19.644], [8.375, 9.284, 16.463], [1.381, 6.037, 19.646], [10.704, 4.194, 17.976], [6.047, 2.464, 13.472], [3.778, 0.794, 21.651], [9.352, 2.536, 19.836], [2.468, 0.795, 16.863], [1.341, 7.788, 21.607], [1.337, 0.793, 21.602], [8.024, 2.897, 16.295], [10.262, 8.437, 16.015], [5.203, 8.219, 17.993], [10.468, 0.787, 20.127], [6.342, 7.654, 14.554], [2.547, 6.901, 14.439], [5.173, 2.476, 16.005], [0.596, 3.805, 14.864], [6.826, 6.268, 16.72], [8.125, 0.956, 14.559], [4.756, 5.536, 15.017], [2.98, 9.028, 17.639], [6.432, 5.661, 18.021]]}, "run_times": ["melt and quench of 2 cells with the learned potential PET-MAD, 64 runs (153 atoms): 1,815 to 4,744 s each on 4 vCPUs (AMD EPYC, Intel Xeon).", "r²SCAN relaxation, 127 runs (153 atoms): 96 to 649 s each on 16 vCPUs (AMD EPYC, Intel Xeon).", "HSE06 single point, 4 runs (153 atoms): 370 to 755 s each on 16 vCPUs (AMD EPYC, Intel Xeon)."]}